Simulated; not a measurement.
{"formula": "K4NiBr6", "space_group": "R-3c", "property": "magnetic ground state among collinear orders", "method": {"name": "r²SCAN+U+rVV10 (U = 2.4 eV on Ni)", "program": "dft", "known_error": "On oxides and halides with a U in our tests, it told rightly whether a magnet has a net moment or is an antiferromagnet in 158 of 184, missed measured ordered moments by 0.3 μB on average, and gave an order to 10 of 11 that really have none. Its competing phases and elements may have used any of our builds. Put on one zero, their energies agreed within 0.13 meV per atom in nine of ten, but about one magnetic run in fifty ended in another state."}, "notes": ["The moments are spins alone, and a site's is that within a sphere whose radius is about 0.4 of its atom's shortest bond.", "In our tests on five chlorides and bromides, the gap in r²SCAN with a U was up to 1.5 eV too narrow."], "caution": "Some of these results are doubtful; see the notes after them.", "structure": {"cell": {"a": 12.359, "c": 15.368}, "sites": [["K", "6a", 0, 0, 0.25], ["K", "18e", 0.3774, 0, 0.25], ["Ni", "6b", 0, 0, 0], ["Br", "36f", 0.0311, 0.1865, 0.4021]], "relaxed_in": "r²SCAN+U+rVV10 (U = 2.4 eV on Ni)", "starting_structure": "a guess, made by putting other elements into another crystal's structure, and relaxing or resizing it with learned potentials"}, "values": {"magnetic_order": "ferromagnetic", "kind_of_order_is_decided_in_this_method": false, "net_moment_μB_per_formula_unit": 2.0, "magnetisation_T": 0.069, "site_moments_μB": {"Ni": 1.66, "Br": 0.04}, "list_of_orders": [{"order": "spins opposed in 1/3 of the Ni–Ni pairs at 7.58 Å", "energy_meV_per_magnetic_atom": -0.7}, {"order": "spins opposed in 2/3 of the Ni–Ni pairs at 7.58 Å", "energy_meV_per_magnetic_atom": -0.6}, {"order": "spins opposed in half of the Ni–Ni pairs at 7.58 Å", "energy_meV_per_magnetic_atom": -0.4}, {"order": "spins opposed in all of the Ni–Ni pairs at 7.58 Å", "energy_meV_per_magnetic_atom": -0.3}, {"order": "parallel spins", "energy_meV_per_magnetic_atom": 0}]}, "ground_state": {"method": "r²SCAN+U+rVV10", "program": "dft", "energy_above_hull_meV_per_atom": 10}, "notes_on_the_results": {"notes": ["By their coarse meshes of k-points, the list's energies can be several meV off.", "The magnetic order is undecided, since the lowest states are too close to rank with confidence. One of them has opposed spins and no net moment, and the values are for another. The spins lie 7.6 Å or more apart and hardly couple, so they would be paramagnetic at all but the lowest temperatures.", "No state is clearly lower than this one, of those found from six collinear starts. The list's distances and energies, per Ni, are from rougher runs with fewer k-points, on the structure relaxed from parallel spins. With the full k-points, and relaxed only where that promised a gain, the best other state lies 0.7 meV per Ni lower. That is so slight that parallel spins are shown by convention. The gap depends on the order: in r²SCAN+U+rVV10 and on the same k-points, another state, with opposed spins and no net moment, has a gap that is 0.08 eV wider. The list leaves out the state without moments, which lies at +2143."]}}